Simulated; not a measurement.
{"formula": "RhPtSn4", "space_group": "P4/mmm", "property": "Mössbauer parameters", "of": {"nucleus": "119Sn"}, "method": {"name": "r²SCAN", "program": "dft", "known_error": "In our tests its isomer shifts missed 27 measured ones by 0.12 mm/s on average, and its splittings were typically a quarter off, and too large for tin(II)."}, "notes": ["The parameters are for atoms at rest. Velocities are for the γ ray of 23.87 keV. The splitting has the sign of eQVzz, for the excited level's tabulated quadrupole moment Q of −132 mb (Stone, IAEA, INDC(NDS)-0833, 2021).", "The isomer shift is against CaSnO₃ or SnO₂, from the density at the nucleus by a straight line that is fitted to the measured shifts of 27 sites. How well it ranks similar crystals hasn't been tested.", "Spin–orbit coupling is left out, which can move the gradients at and beside Pt and Sn. In our tests it moved some heavy elements' by next to nothing, and Bi's in Bi₂Se₃ by over half.", "Where the asymmetry is near 1, the signs and Vzz's axis say little."], "values": {"sites": {"Sn": {"isomer_shift_mm_per_s": 1.9, "quadrupole_splitting_mm_per_s": 0.46, "Vzz_1e21_V_per_m2": -4.96, "asymmetry": 0.88, "Vzz_axis": "at right angles to c"}}}, "structure": {"cell": {"a": 4.521, "c": 6.421}, "sites": [["Rh", "1a", 0, 0, 0], ["Pt", "1d", 0.5, 0.5, 0.5], ["Sn", "4i", 0, 0.5, 0.2451]], "relaxed_in": "r²SCAN", "starting_structure": "a calculated one from the Alexandria database"}, "ground_state": {"method": "r²SCAN", "program": "dft", "energy_above_hull_meV_per_atom": 0, "magnetic_order": "none"}, "notes_on_the_results": {"notes": ["By Löwdin's projections, Sn's valence shell holds 1.42 s and 2.54 p electrons, of which the p orbital along the axis of Vzz holds 0.86 electrons, and the two across it 0.84 each on average. These counts move charge from anions to cations, so they compare only between sites with like neighbours, and to about 0.03 electron. In our tests an imbalance of under 0.2 electron followed the gradient poorly. In a few test crystals an s electron was worth about +3.6 mm/s of shift, and a p electron −0.4."]}, "run_times": {"this_property": ["r²SCAN single point with electric field gradients (6 atoms, 2,916 k-points): 11 s on 16 vCPUs (AMD EPYC).", "r²SCAN single point with electric field gradients (6 atoms, 1,372 k-points): 19 s on 4 vCPUs (AMD EPYC).", "r²SCAN single point (6 atoms, 640 k-points): 19 s on 4 vCPUs (AMD EPYC).", "Together these used 5.5 vCPU-minutes."]}}